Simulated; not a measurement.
{"property": "binding energies and charge levels of a defect pair", "host": "rutile TiO₂", "formula": "TiO2", "space_group": "P4_2/mnm", "defect": "F on a site of O next to a vacancy of O", "symbol": "F_O–v_O", "method": "The defects' values and the gaps are calculated by DFT, and not measured. The main ones are the hybrid HSE06's, with r²SCAN's beside them where those were obtained. The program is the DFT code (and for some runs version 0.2.0), a plane-wave PAW code, at 420 eV, with one mean-value k-point in each supercell. In every functional the cell is held at r²SCAN's lattice, and the host's sites and the distances between them are r²SCAN's. At each charge r²SCAN relaxed many starts in the small cell (sites, bonds made or broken, spins and random moves), and the best of those in the main cell. HSE06 then relaxed the best few at the charges that might be stable, with further starts where a carrier might settle on one atom. Charged cells have Kumagai and Oba's correction (Phys. Rev. B 89, 195205), by our own code, with the static permittivity. Band edges are the perfect crystal's in the same functional, a hybrid's from a coarse mesh plus r²SCAN's change to a fine one, and they aren't shifted to the measured gap. As a check of the size, r²SCAN's lowest structures were relaxed again in the large cell. There is no spin–orbit coupling, dispersion term or vibrational energy. Each run's spin is collinear and fixed. Open shells with no net spin were tried only on dangling bonds in a covalent crystal, or where some moments had turned over by themselves. Holes on separate anions were mostly tried only with parallel spins, so their net spin is undecided.", "known_error": "Against 60 measured levels of pairs, most of them in Si and none a deep one in an oxide, this method's HSE06 missed by 0.09 eV on average and by at most 0.42, so close levels or spins may be in the wrong order, and 14 of the 60 came out metastable or at or beyond a band's edge. Against 18 measured binding energies HSE06 missed by 0.21 eV on average and by at most 0.74, nearly always binding too strongly. Other functionals' values weren't checked against measurements. Levels in wide-gap oxides and nitrides are probably less sure, since they move with the share of exact exchange. The large cell moved about 95% of r²SCAN's levels and bindings by 0.09 eV or less, though it tends to move a layered host's further. Searching 61 defects again, with three times the random moves, found a lower state in HSE06 for 5 of them, by 0.2 to 0.5 eV, and at 7 of 183 stable charges.", "definitions": "The two parts are nearest neighbours of their kinds of site, and an interstitial lies beside its partner or on an atom beside it. A binding energy is the separate parts' energy less the pair's, so it's positive where they attract. At a fixed charge the parts share it in the cheapest way that their counted states allow, which may leave a hole (h⁺) or an electron (e⁻) to the crystal. At a given Fermi level each has its own stable charge, and electrons come and go at that level. A neutral defect is the lowest of its neutral state and its charged ones with their carriers given to the crystal, at the band's edge or self-trapped. Each charge has the lowest sites, shape and spin that were found for it, so a level may join states on unlike sites. Levels are thermodynamic. Stable charges, structures and unlabelled values are HSE06's. A level at or just beyond an edge is of a localised state, and may lie inside the real gap, above all where HSE06's is too narrow. Another functional's values are for the same charges, from its own valence band, and may lie outside its own gap. They're left out where no such state was obtained in it, or its lowest isn't counted. A state isn't counted if a carrier has over 30% of its weight spread on the far half of the atoms, so shallow, hydrogen-like levels are missing, and such a donor or acceptor shows as charged across the gap. Nor is one in which the host breaks down at an extreme charge, by joining its anions with more holes than the parts bring or by further atoms leaving their sites, though most that have a milder charge's shape do count, as do most pairs with v_O at +2. Such states weren't searched in full. A state's energy is its cell's less the perfect cell's, with its electrons exchanged at the valence band's top and no reservoir for its atoms. Its nearest atoms are in Å from its middle. An atom's moment is the spin in its share of the cell, which can be a neighbour's dangling bond's. A small v is a vacancy.", "notes_with_values_in_HSE06_unless_they_name_another_method": ["Some of these results are doubtful; see the notes after them."], "band_gap_eV": {"HSE06": 3.38, "r2SCAN": 2.22}, "binding_energies": {"at_fixed_charge": [{"reaction": "F_O(+1) + v_O(+2) → F_O–v_O(+3)", "binding_eV": {"HSE06": 0.04, "r2SCAN": -0.02, "r2SCAN_in_the_large_cell": 0.0}}, {"reaction": "F_O(0) + v_O(+1) → F_O–v_O(+1)", "binding_eV": {"HSE06": -0.11}}, {"reaction": "F_O(0) + v_O(0) → F_O–v_O(0)", "binding_eV": {"HSE06": -0.11}}], "by_fermi_level_in_HSE06": [{"fermi_level": "the host's own trapped hole's", "reaction": "F_O(+1) + v_O(+2) → F_O–v_O(+3)", "binding_eV": {"HSE06": 0.04}}, {"fermi_level": "mid-gap", "reaction": "F_O(+1) + v_O(+2) → F_O–v_O(+3)", "binding_eV": {"HSE06": 0.04}}, {"fermi_level": "the host's own trapped electron's", "reaction": "F_O(0) + v_O(0) → F_O–v_O(0)", "binding_eV": {"HSE06": -0.11}}], "between_neutral_defects_in_HSE06": {"binding_eV": {"HSE06": -0.11}, "with_their_carriers_in_the_crystal": []}, "further_apart_in_r2SCAN": {"charge": 3, "about": "Some pairings beyond nearest neighbours, on the nearest pair's kinds of site, each relaxed once at its spin, with no search. A negative energy means that it's bound more strongly.", "pairings": [{"sites_apart_Å": 3.9, "energy_above_the_nearest_pair_eV": {"r2SCAN": 0.79}}, {"sites_apart_Å": 3.96, "energy_above_the_nearest_pair_eV": {"r2SCAN": 0.98}}, {"sites_apart_Å": 4.45, "energy_above_the_nearest_pair_eV": {"r2SCAN": 0.02}}]}}, "stable_charges_in_HSE06": [3, 1, 0], "charge_transition_levels": [{"transition": "(+3/+1)", "above_valence_band_eV": {"HSE06": 3.14}, "below_conduction_band_in_HSE06_eV": 0.25}, {"transition": "(+1/0)", "above_valence_band_eV": {"HSE06": 3.17}, "below_conduction_band_in_HSE06_eV": 0.22}], "levels_of_metastable_charges_between": [{"transition": "(+3/+2)", "above_valence_band_eV": {"HSE06": 3.2}, "below_conduction_band_in_HSE06_eV": 0.18}, {"transition": "(+2/+1)", "above_valence_band_eV": {"HSE06": 3.07}, "below_conduction_band_in_HSE06_eV": 0.32}], "parts_alone": {"F_O": {"stable_charges_in_HSE06": [1, 0], "charge_transition_levels": [{"transition": "(+1/0)", "above_valence_band_eV": {"HSE06": 3.11}, "below_conduction_band_in_HSE06_eV": 0.28}]}, "v_O": {"stable_charges_in_HSE06": [2, 1, 0], "charge_transition_levels": [{"transition": "(+2/+1)", "above_valence_band_eV": {"HSE06": 3.02}, "below_conduction_band_in_HSE06_eV": 0.37}, {"transition": "(+1/0)", "above_valence_band_eV": {"HSE06": 3.17}, "below_conduction_band_in_HSE06_eV": 0.22}]}}, "states": [{"method": "HSE06", "charge": 3, "stable_for_fermi_levels_eV": [0.0, 3.14], "net_spin_μB": 0, "structure": "One F lies on a 3-fold site of O, with 3 Ti at 2.08 to 2.18 Å and 3 O at 2.58 to 2.65 Å. A 3-fold site of O is empty, 2.70 Å from the F.", "energy_eV": {"HSE06": 318.976}, "of_which_Kumagai_Oba_correction_eV": -0.229, "nearest_atoms": ["F 1.10 0.24 -0.74", "Ti -0.14 -1.41 -0.95", "Ti 2.20 1.23 0.85", "Ti 2.19 1.27 -2.32", "Ti -0.02 -1.28 2.41", "Ti -2.72 1.37 0.74", "O 0.55 -1.86 0.72", "O 2.96 2.03 -0.74", "O -1.05 -0.28 -2.20", "O -1.58 1.99 -0.69", "O -3.33 0.24 2.17", "O -3.34 0.23 -0.69", "O -1.58 2.00 2.16"], "next_state_found": {"method": "HSE06", "higher_by_eV": {"HSE06": 0.02}, "net_spin_μB": 0, "structure": "One F lies on a 3-fold site of O, with 3 Ti at 2.12 to 2.13 Å and 3 O at 2.54 to 2.74 Å. A 3-fold site of O is empty, 3.33 Å from the F."}}, {"method": "HSE06", "charge": 2, "stable_for_fermi_levels_eV": null, "net_spin_μB": 1, "structure": "One F lies on a 3-fold site of O, with 3 Ti at 2.12 to 2.13 Å and 7 O at 2.55 to 2.74 Å. A 3-fold site of O is empty, 3.35 Å from the F. Its largest moments, in μB, are 0.78 on Ti.", "energy_eV": {"HSE06": 322.178}, "of_which_Kumagai_Oba_correction_eV": 0.003}, {"method": "HSE06", "charge": 1, "stable_for_fermi_levels_eV": [3.14, 3.17], "net_spin_μB": 2, "structure": "One F lies on a 3-fold site of O, with 3 Ti at 2.11 to 2.12 Å and 6 O at 2.55 to 2.74 Å. A 3-fold site of O is empty, 3.35 Å from the F. Its largest moments, in μB, are 0.78 on Ti and 0.75 on Ti.", "energy_eV": {"HSE06": 325.247}, "of_which_Kumagai_Oba_correction_eV": 0.001, "nearest_atoms": ["F 1.40 0.92 -0.01", "Ti 2.39 -0.12 -1.56", "Ti -0.15 2.36 0.05", "Ti 2.35 -0.11 1.58", "Ti -2.47 0.14 1.68", "Ti -2.48 0.16 -1.66", "Ti 0.22 -2.51 0.02", "O -3.11 0.77 -0.01", "O 3.17 -0.91 0.00", "O -0.93 1.26 1.38", "O -0.98 -3.14 1.35", "O 0.86 -1.33 1.35", "O -0.92 -3.13 -1.44", "O 0.92 3.18 1.40", "O -3.65 -1.41 1.46", "O -3.64 -1.41 -1.46", "O 0.85 -1.37 -1.44", "O 0.87 3.15 -1.48", "Ti -0.04 -2.26 2.93", "Ti -0.01 2.24 2.95"], "next_state_found": {"method": "HSE06", "higher_by_eV": {"HSE06": 0.05}, "net_spin_μB": 2, "structure": "One F lies on a 3-fold site of O, with 3 Ti at 2.06 to 2.14 Å and 1 O at 2.56 Å. A 3-fold site of O is empty, 3.35 Å from the F. Its largest moments, in μB, are 0.78 on Ti and 0.72 on Ti."}}, {"method": "HSE06", "charge": 0, "stable_for_fermi_levels_eV": [3.17, 3.38], "net_spin_μB": 3, "structure": "One F lies on a 3-fold site of O, with 3 Ti at 2.07 to 2.12 Å and 3 O at 2.60 to 2.67 Å. A 3-fold site of O is empty, 3.35 Å from the F. Its largest moments, in μB, are 0.80 on Ti, 0.78 on Ti and 0.75 on Ti.", "energy_eV": {"HSE06": 328.414}, "of_which_Kumagai_Oba_correction_eV": 0, "nearest_atoms": ["F 1.40 0.92 0.02", "Ti 2.31 -0.06 -1.56", "Ti 2.36 -0.12 1.58", "Ti -0.16 2.37 0.01", "Ti -2.46 0.14 1.65", "Ti -2.47 0.15 -1.69", "Ti 0.22 -2.52 -0.01", "O -3.11 0.77 -0.04", "O 3.21 -0.95 0.05", "O -0.93 1.26 1.35", "O -0.97 -3.15 1.32", "O 0.85 -1.34 1.32", "O 0.91 3.18 1.37", "O 0.82 -1.39 -1.47", "O -3.63 -1.42 1.42", "O -0.92 -3.16 -1.48", "O -3.63 -1.42 -1.49", "O 3.68 1.38 1.44", "O -0.90 1.31 -1.50", "Ti 0.00 2.22 2.93", "Ti -0.04 -2.28 2.90"], "next_state_found": {"method": "HSE06", "higher_by_eV": {"HSE06": 0.05}, "net_spin_μB": 3, "structure": "One F lies on a 3-fold site of O, with 3 Ti at 2.11 to 2.12 Å and 7 O at 2.54 to 2.74 Å. A 3-fold site of O is empty, 3.35 Å from the F. Its largest moments, in μB, are 0.78 on Ti, 0.76 on Ti and 0.74 on Ti."}}], "search": {"charges_tried": [-1, 0, 1, 2, 3], "r2SCAN_relaxations_in_the_small_cell": 314, "r2SCAN_relaxations_in_the_main_cell": 16, "HSE06_relaxations": 15}, "host_crystal": {"lattice": "relaxed in r²SCAN", "primitive_cell_Å": ["0.0000 0.0000 2.9535", "4.5969 0.0000 0.0000", "0.0000 4.5969 0.0000"], "atoms_Å": ["Ti 0.0000 0.0000 0.0000", "Ti 2.2985 2.2985 1.4767", "O 1.4004 1.4004 0.0000", "O 3.1965 3.1965 0.0000", "O 0.8980 3.6989 1.4767", "O 3.6989 0.8980 1.4767"], "static_permittivity_in_r2SCAN_xx_yy_zz": ["taken as 300, since a polar vibration is very soft", "taken as 300, since a polar vibration is very soft", "taken as 300, since a polar vibration is very soft"], "supercells": {"small": {"atoms": 78, "nearest_image_Å": 9.7}, "main": {"atoms": 144, "nearest_image_Å": 12.8, "matrix": [[3, 0, 2], [-3, 2, 0], [-3, 0, 2]], "k_point": [0.23, -0.23, 0.25]}, "large": {"atoms": 324, "nearest_image_Å": 16.4}}}, "notes_on_the_results": {"notes_with_values_in_HSE06_unless_they_name_another_method": ["This host has a very soft polar vibration, so its defects' energies depend more than most on the cell and the lattice.", "F_O–v_O(+3) moves, in r²SCAN, by -0.21 eV in the large cell, so its energy isn't converged with the size.", "F_O–v_O(+3) fits a point charge poorly, so its correction may be off by 0.2 eV, by a rough estimate.", "In HSE06 the host traps a hole by itself, 0.20 eV from the band's edge, so a further one that a defect holds no more than 0.05 eV deeper isn't counted.", "In HSE06 the host traps an electron by itself, 0.10 eV from the band's edge, so a further one that a defect holds no more than 0.05 eV deeper isn't counted."]}, "run_times": ["search of many r²SCAN relaxations, four at a time, in the small cell, 10 runs (77 to 78 atoms): 395 to 1,880 s each on 16 vCPUs (AMD EPYC).", "r²SCAN relaxation, in the main cell, 20 runs: 44 to 292 s each on 8 vCPUs (AMD EPYC, Intel Xeon).", "HSE06 band edges, in the primitive cell (6 atoms): 9 s on 32 vCPUs (AMD EPYC).", "r²SCAN band edges, in the primitive cell, 2 runs (6 atoms): 6 to 11 s each on 32 vCPUs (AMD EPYC).", "HSE06 relaxation, in the main cell, 16 runs: 6 to 32 s each on one H100.", "r²SCAN relaxation, in the large cell: 66 s on 32 vCPUs (AMD EPYC).", "r²SCAN relaxation, in the large cell: 7 s on one H100."]}